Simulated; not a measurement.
{"material": "amorphous B₀.₇Si₀.₃O₁.₆₅ on GaN", "family": "amorphous insulators on GaN and silicon carbide", "design": {"channel": "GaN", "host": "B", "guest": "Si", "share": 0.3, "nitrogen": 0}, "what": "band alignment of amorphous B₀.₇Si₀.₃O₁.₆₅ on GaN(0001)", "method": "The line-up is the mean of 10 stacks in r²SCAN, and the insulator's edges are the median of 6 vibrating cells in dielectric-dependent PBE0. All were quenched with the learned potential PET-MAD. The channel's edges are HSE06's, with spin–orbit coupling. The code is our DFT code, but for the channel's lattice and spin–orbit shift and the permittivity, which are VASP's. The interfaces are abrupt, with no interlayer. A stack has a gap if r²SCAN gives it over 0.3 eV at its one k-point. The others are averaged in, and the barriers are unsound if they are the majority. The optical permittivity is from r²SCAN in VASP.", "check_against_measurements": {"summary": "Barriers for holes were compared with 18 photoemission values from three groups, mostly of simple oxides on GaN. A change of insulator within one group's values was 0.63 eV off, against 1.03 eV for predicting no change, but among the metal oxides alone it was hardly better than predicting no change. Barriers for electrons failed the same check (1.6 eV off, no better than no change), and oxynitrides, the interface's own dipole and the other properties are unchecked.", "properties": {"barrier for holes": {"bar": "missed, with an error in a change of 0.63 eV, where 0.5 was allowed and predicting no change gives 1.03", "least_change_taken_as_resolved": "0.65 eV"}}, "failed": {"barrier for electrons": "an error in a change of 1.63 eV, against a bar of 0.50 and 1.60 for predicting no change"}}, "known_limit": "Against 12 measured cases on GaN and SiC, ten of this method's conduction edges were within about 0.8 eV, as often high as low. MgO's was about 3 eV too low, and that of an oxide of Al and Ti 1.5 eV too high. So a change in the barrier for electrons between insulators was no better than predicting none.", "caveats": ["By our own rule, a cell is partly crystallised if its cations' strongest Bragg peak is over half a perfect crystal's. Glassy ones have 0.15 to 0.4 of it, and some lie between.", "The hybrid's gaps of these glasses can miss those of real films by about 2 eV either way. Silica's is 9.9 eV against a measured 8.9 (Afanas'ev and Stesmans, 2000), and MgO's barriers on GaN are 2.3 eV for holes and 0.1 for electrons, against a measured 1.2 and 2.8 (Supardan and colleagues, 2019)."], "percent_of_stacks_with_a_gap": 90.0, "channel_gap_ev": 3.154, "values": {"electron_barrier_ev": 4.506, "hole_barrier_ev": 2.548, "insulator_gap_ev": 10.208, "density_g_cm3": 1.842, "optical_permittivity": 2.038}, "standard_errors_of_sampling": {"electron_barrier_ev": 0.185, "hole_barrier_ev": 0.256, "insulator_gap_ev": 0.235, "density_g_cm3": 0.031, "optical_permittivity": 0.017}, "partly_crystallised_but_counted_with_the_rest": {"stacks": "0 of 10", "cells_of_the_glass": "0 of 6"}, "definitions": "The barrier for holes is the channel's valence edge less the insulator's, and that for electrons is the insulator's conduction edge less the channel's. By our own rule, the glass's valence edge passes over one filled level for every 20 anions, which in oxides usually puts it 0.2 to 0.7 eV under the highest, and with nitrogen can put it further. Its conduction edge passes over up to as many empty levels that are spread over fewer than ten atoms.", "run_times": ["r²SCAN and HSE06 on the channel's crystal in our DFT code (4 atoms): 11 s on 16 vCPUs (Intel Xeon).", "melt, quench and vibrations of the glass with PET-MAD, 6 runs (122 atoms): 3,796 to 4,009 s each on 4 vCPUs (AMD EPYC).", "r²SCAN relaxation of the glass in our DFT code, 6 runs (122 atoms): 417 to 1,192 s each on 16 vCPUs (AMD EPYC, Intel Xeon).", "levels of the glass in our DFT code, once with HSE06 and twice with dielectric-dependent PBE0, 6 runs (122 atoms): 204 to 392 s each on 16 vCPUs (AMD EPYC).", "melt and quench of the insulator on the channel with PET-MAD, 10 runs (307 atoms): 1,532 to 2,630 s each on 16 vCPUs (AMD EPYC).", "r²SCAN relaxation of the stack in our DFT code, 10 runs (397 atoms): 406 to 893 s each on 16 vCPUs (AMD EPYC, Intel Xeon)."]}